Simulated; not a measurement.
{"formula": "Hf3NiRhAuAl3", "space_group": "P-6", "property": "Mössbauer parameters", "of": {"nucleus": "197Au"}, "method": {"name": "r²SCAN", "program": "dft", "known_error": "Those of linear gold(I) were 11 to 38% too small, and those of square-planar gold(III) up to 1.9 mm/s off, most of all where the measured one is near zero."}, "notes": ["Spin–orbit coupling is left out, which can move the gradients at and beside Hf and Au. In our tests it moved some heavy elements' by next to nothing, and Bi's in Bi₂Se₃ by over half.", "The line was fitted to shifts from −1.47 to +2.45 mm/s, so one outside that range may be further off."], "values": {"sites": {"Au": {"isomer_shift_mm_per_s": null, "quadrupole_splitting_mm_per_s": 2.31, "Vzz_1e21_V_per_m2": 21.8, "asymmetry": 0, "Vzz_axis": "along c"}}}, "structure": {"cell": {"a": 7.097, "c": 3.472}, "sites": [["Hf", "3j", 0.017, 0.4037, 0], ["Ni", "1a", 0, 0, 0], ["Rh", "1d", "1/3", "2/3", 0.5], ["Au", "1f", "2/3", "1/3", 0.5], ["Al", "3k", 0.246, 0.2424, 0.5]], "relaxed_in": "r²SCAN", "starting_structure": "a calculated one from the Open Quantum Materials Database"}, "ground_state": {"method": "r²SCAN", "program": "dft", "energy_above_hull_meV_per_atom": 1, "magnetic_order": "none"}, "notes_on_the_results": {"notes": ["The parameters are for atoms at rest. Velocities are for the γ ray of 77.3 keV. The splitting has the sign of eQVzz, for the ground level's tabulated quadrupole moment Q of +547 mb (Stone, IAEA, INDC(NDS)-0833, 2021).", "At Au the isomer shift comes out as +5.76 mm/s.", "By Löwdin's projections in the DFT code, Au's d orbitals hold 9.45 electrons, and dxy + dx²−y² − (dxz + dyz)/2 − dz² is −0.04, with z along the axis of Vzz. These counts move charge from anions to cations, so they compare only between sites with like neighbours, and to about 0.03 electron. A positive imbalance makes Vzz more positive, but uneven p orbitals, which aren't counted, often outweigh it.", "The isomer shift is against a source in Pt, from the density at the nucleus by a straight line that is fitted to the measured shifts of 12 sites. It misses those by nearly a fifth of their range, so the shift isn't given as a value."]}, "run_times": {"this_property": ["r²SCAN single point with electric field gradients (9 atoms, 3,456 k-points): 4.5 min on 4 vCPUs (Intel Xeon).", "r²SCAN single point with electric field gradients on a coarser k-mesh as a check (9 atoms, 1,458 k-points): 2.1 min on 4 vCPUs (Intel Xeon).", "r²SCAN single point (9 atoms, 686 k-points): 38 s on 4 vCPUs (AMD EPYC).", "Together these used 29 vCPU-minutes."]}}